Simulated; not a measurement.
{"formula": "Pd4B", "space_group": "C2/c", "property": "surface energy and work function", "of": {"face": "(1 1 -1)", "termination": "Pd, with Pd at 0.57 Å, Pd at 1.12 Å and PdB at 1.65 Å beneath it as cut"}, "method": {"name": "r²SCAN on a slab", "program": "dft", "known_error": "In our r²SCAN tests, work functions were 0.2 eV too low on average and up to 0.7 (37 faces of 16 crystals), and five elements' mean surface energies within 21% of measurement; compounds' are untested."}, "notes": ["The surface stress is rough: in our test on one face of a metal, it went from 0.8 to 1.9 N/m with the mesh and the thickness.", "The cut breaks 50.8 Pd–Pd (2.79 to 2.90 Å) bonds per nm², for the two new faces together.", "The slab is bare and stoichiometric. A learned potential (PET-OMat) chose its cut and starting positions, from which r²SCAN relaxed it. A reconstruction may have been missed, and no other thickness was tried."], "values": {"surface_energy_J_per_m2": 1.56, "work_function_eV": 4.43, "tensile_surface_stress_averaged_over_directions_N_per_m": 1.6, "outer_atoms_move_out_from_slab_middle_A": {"Pd": -0.12}}, "structure": {"cell": {"a": 5.748, "b": 11.534, "c": 4.955, "beta": 124.11}, "sites": [["Pd", "8f", 0.2435, 0.0579, 0.2509], ["Pd", "8f", 0.2463, 0.186, 0.7422], ["B", "4e", 0, 0.6786, 0.25]], "relaxed_in": "r²SCAN", "starting_structure": "a calculated one from the Alexandria database", "slab": {"atoms": 30, "thickness_A": 13.0, "surface_cell": {"a": 5.06, "b": 6.44, "gamma": 105.2}}}, "ground_state": {"method": "r²SCAN", "program": "dft", "energy_above_hull_meV_per_atom": 0, "magnetic_order": "none"}, "run_times": {"this_property": ["The learned potential PET-OMat, first guess at the structure, which DFT may not use (10 atoms): 17 s on 4 vCPUs (Intel Xeon).", "The learned potential PET-OMat, screening and relaxations of candidate slabs, 4 runs (at most 112 atoms): from 44 s (1 face) to 3.2 min (15 faces) on 16 vCPUs, summing to 5.5 min.", "r²SCAN relaxation in a fixed cell, 3 runs (30 atoms, cell with vacuum, 4 steps): from 41 s (64 k-points) to 56 s (48 k-points) on 16 vCPUs (AMD EPYC), summing to 2.3 min.", "r²SCAN single point, 3 runs (30 atoms, cell with vacuum): from 57 s to 60 s (both of those: 99 k-points) on 16 vCPUs (AMD EPYC), summing to 2.9 min.", "r²SCAN single point, 3 runs (10 atoms): from 47 s (1,452 k-points) to 2.2 min (1,485 k-points) on 4 vCPUs, summing to 5.0 min.", "Together these used 3.2 vCPU-hours.", "These runs were for 3 cuts of its faces together."]}}